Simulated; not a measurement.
{"formula": "CaNiAl3", "space_group": "Pnma", "property": "optical response and colour of a metal", "method": {"name": "r²SCAN", "program": "dft", "known_error": "In our tests on 21 metals, its reflectance near 633 nm missed the measured one by 4 percentage points in the median, but by 19 to 28 in copper, TiN and AuAl₂, and in an earlier test by 38 in VN."}, "notes": ["The spectrum is that of independent particles, without local fields or spin–orbit coupling. The free electrons' damping isn't calculated, but taken as 0.1 eV. The transitions between bands are smeared by 0.1 eV, and their lifetimes, which would smooth peaks and dips, are left out.", "A reflectance is a flat surface's at normal incidence, and the colour is that of its mirror reflection in daylight. They and ε are means over polarisations. The film is free-standing and has that mean ε, and the sunlight is AM1.5G. The sphere is far smaller than the wavelength, and a value for a range is a mean over photon energy. The dip is the lowest clear local minimum from 390 to 750 nm, and its place is only rough.", "The lowest plasmon is taken as the first energy at which ε₁ rises through zero with an ε₂ under 2, or under 5 if that zero is sharp. The strongest peak of energy loss can lie far higher. Over 8 eV ε₁ often grazes zero, so the plasmon can be many eV wide, and another zero could have counted. Its energy hasn't been tested against measurement."], "structure": {"cell": {"a": 8.16, "b": 4.028, "c": 10.846}, "sites": [["Ca", "4c", 0.1823, 0.25, 0.0047], ["Ni", "4c", 0.115, 0.25, 0.3587], ["Al", "4c", 0.0514, 0.25, 0.5823], ["Al", "4c", 0.3522, 0.25, 0.7266], ["Al", "4c", 0.3874, 0.25, 0.2741]], "relaxed_in": "r²SCAN", "starting_structure": "a calculated one from the Alexandria database"}, "values": {"unscreened_plasma_energy_of_free_electrons_eV": 3.62, "least_unscreened_plasma_energy_over_polarisations_eV": 2.81, "polarisation_of_plasmon_and_onset": "along b", "lowest_plasmon_eV": 14.37, "interband_onset_eV": null, "reflectance_percent": {"450 nm": 54, "550 nm": 52, "633 nm": 52, "650 nm": 52}, "permittivity_at_633_nm": {"ε1": -0.93, "ε2": 19}, "dip_in_reflectance": {"wavelength_nm": 530, "reflectance_percent": 51}, "interband_ε2": {"0.5 eV": 58, "0.75 eV": 65, "1 eV": 38, "1.25 eV": 26, "1.5 eV": 22, "2 eV": 19, "3 eV": 16, "5 eV": 7.1}, "plasmonic_quality_−ε1/ε2_at_633_nm": 0.05, "colour_CIELAB": {"L*": 77, "a*": 2, "b*": -2, "C*": 3}, "sunlight_absorbed_by_an_opaque_piece_percent": 40, "daylight_through_a_10_nm_film_percent": 25, "width_of_hyperbolic_range_eV": 0.0, "absorption_of_a_small_sphere_in_water_um2_per_um3": {"400 to 700 nm": 14, "700 to 1350 nm": 6.0}, "mean_interband_ε2_from_800_to_2500_nm": 42}, "ground_state": {"method": "r²SCAN", "program": "dft", "energy_above_hull_meV_per_atom": 16, "magnetic_order": "none"}, "notes_on_the_results": {"notes": ["The free electrons' plasma energy is 3.62 eV (3.0 along a, 4.7 along b and 2.8 along c). The plasmon is given for light polarised along b, where the crystal conducts best. That polarisation's ε₁ first rises through zero at 1.82 eV, but with an ε₂ of 12 that is too damped to count as a plasmon. The lowest zero that is sharp, or has little loss, is the plasmon at 14.37 eV.", "For light polarised along b, the ε₂ of the transitions between bands is already over 1 at 0.3 eV, the lowest energy that is looked at, so no onset is given. A clear window, in which it stays under 1 just above the plasmon, is looked for only where the plasmon lies under 5 eV.", "At 633 nm, by axis, ε is −5.6 + 27i along a, 2.2 + 12i along b and 0.59 + 18i along c. Depending on the polarisation, it reflects 62% along a, 42% along b and 52% along c, a contrast of 20 points.", "The absorption of a small sphere of it in water has no strong, clear peak between 0.5 and 5 eV, but rises to 76 μm² per μm³ by 5 eV. The sphere's plasmon needs ε₁ near −3.5 and a small ε₂.", "From 1.82 eV to 2.88 eV, ε₁ is negative for one polarisation and positive for another, and that is the widest of several such stretches. But to count as hyperbolic it has to be larger in size than ε₂ in both, and no such range is 0.05 eV wide. Within that stretch it comes nearest at 2.12 eV, where ε is −7.6 + 21i along a, 4.5 + 14i along b and −0.58 + 17i along c."]}, "run_times": {"this_property": ["r²SCAN single point with independent-particle optics (20 atoms, 168 k-points, 84-point k-mesh for the optics, 221 bands, k·p interpolation between the k-points): 57 s on 16 vCPUs (AMD EPYC)."]}}